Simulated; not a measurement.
{"formula": "Hf2CuGa", "space_group": "Amm2", "property": "relaxed structure and formation energy", "method": {"name": "r²SCAN", "program": "dft", "known_error": "On alloys and other crystals with few anions or none in our tests, it missed measured formation enthalpies by 0.05 eV per atom and volumes by 1.5% on average. Its competing phases and elements may have used any of our builds. Put on one zero, their energies agreed within 0.13 meV per atom in nine of ten, but about one magnetic run in fifty ended in another state."}, "notes": ["A learned potential took the relaxation's first steps, and DFT finished it. No distortion of lower symmetry was looked for, except any that an order of spins or orbitals brings, so the crystal may be unstable against one.", "The values with spin–orbit coupling rest on a further run, with no atom moved. All the others leave it out.", "The hull is built from a list of measured and predicted phases of these elements, in the same method. Most of those were relaxed by a learned potential and then loosely by DFT, which in a few left the potential's cell as it was.", "In our tests the cohesive energies of 22 transition metals missed by 0.4 eV per atom on average, and a compound carries its elements' errors in proportion.", "The states at the Fermi level are averaged over about 0.1 eV.", "A label such as Hf1 counts that element's sites, in the structure's order.", "The formation energy is relative to hcp Hf, fcc Cu and α-Ga.", "Our list of phases has no other structure of this formula, so none was compared."], "values": {"formation_energy_eV_per_atom": -0.353, "energy_above_hull_meV_per_atom": 50, "cohesive_energy_eV_per_atom": 5.22, "band_gap_eV": 0.0, "states_at_fermi_level_per_eV_per_atom": 0.76, "unenhanced_sommerfeld_coefficient_mJ_per_K2_per_mol_of_atoms": 1.79, "density_g_per_cm3": 11.52, "volume_Å3_per_atom": 17.67, "magnetic_order": "none", "formation_energy_with_spin_orbit_eV_per_atom": -0.354, "band_gap_with_spin_orbit_eV": 0.0, "states_at_fermi_level_with_spin_orbit_per_eV_per_atom": 0.76, "dimensions_of_bonding": 3, "is_polar": true, "nearest_neighbours_Å": {"Cu–Ga": 2.49, "Hf–Cu": 2.77, "Hf–Ga": 2.78}, "neighbours": {"Hf1": "4 Ga at 2.78 Å, 3 Cu (1 at 2.82 and 2 at 2.93 Å) and 6 Hf (4 at 3.26 and 2 at 3.38 Å)", "Hf2": "4 Cu at 2.77 Å, 3 Ga (1 at 2.86 and 2 at 2.90 Å) and 6 Hf (4 at 3.26 and 2 at 3.38 Å)", "Cu": "2 Ga at 2.49 Å (107° apart) and 7 Hf (4 at 2.77, 1 at 2.82 and 2 at 2.93 Å)", "Ga": "2 Cu at 2.49 Å (107° apart) and 7 Hf (4 at 2.78, 1 at 2.86 and 2 at 2.90 Å)"}, "shortest_distances_of_other_pairs_Å": {"Cu–Cu": 3.38, "Ga–Ga": 3.38}, "lowest_mixture_of_other_formulas": [{"formula": "Hf5Ga3", "space_group": "P6_3/mcm", "share_of_atoms": 0.488, "formation_energy_eV_per_atom": -0.513, "structure_is_from": "the Materials Project"}, {"formula": "Hf7Cu10", "space_group": "Cmce", "share_of_atoms": 0.311, "formation_energy_eV_per_atom": -0.19, "structure_is_from": "the Materials Project"}, {"formula": "HfCuGa", "space_group": "P6_3mc", "share_of_atoms": 0.201, "formation_energy_eV_per_atom": -0.467, "structure_is_from": "Alexandria"}], "energy_above_that_mixture_meV_per_atom": 50}, "structure": {"cell": {"a": 4.012, "b": 3.376, "c": 10.44}, "sites": [["Hf", "2a", 0, 0, 0], ["Hf", "2b", 0.5, 0, 0.3142], ["Cu", "2a", 0, 0, 0.7294], ["Ga", "2b", 0.5, 0, 0.5879]], "relaxed_in": "r²SCAN", "before_relaxation": {"source": "a calculated one from the Alexandria database", "space_group": "Amm2", "cell": {"a": 4.077, "b": 3.326, "c": 10.613}, "sites": [["Hf", "2a", 0, 0, 0], ["Hf", "2b", 0.5, 0, 0.3221], ["Cu", "2a", 0, 0, 0.7328], ["Ga", "2b", 0.5, 0, 0.593]]}}, "notes_on_the_results": {"notes": ["No lower state came from starting with parallel or opposed spins."]}, "run_times": {"relaxation_and_ground_state": ["The learned potential PET-MAD, first guess at the structure, which DFT may not use (4 atoms): 17 s on 4 vCPUs (AMD EPYC).", "r²SCAN single point, 10 runs: from 9 s (4 atoms, 480 k-points, light settings) to 40 s (8 atoms, 240 k-points, spin-polarised, light settings) on 4 vCPUs (AMD EPYC), summing to 3.3 min.", "r²SCAN single point (8 atoms, 288 k-points, spin-polarised, light settings): 18 s on 16 vCPUs (AMD EPYC).", "r²SCAN relaxation (4 atoms, 576 k-points, 7 steps): 24 s on 4 vCPUs (AMD EPYC).", "r²SCAN relaxation (4 atoms, 2,940 k-points, 7 steps): 34 s on 16 vCPUs (AMD EPYC).", "r²SCAN single point with band energies (4 atoms, 648 k-points, bands at 490 k-points): 22 s on 4 vCPUs (AMD EPYC).", "r²SCAN single point with density of states (4 atoms, 1,944 k-points): 32 s on 4 vCPUs (AMD EPYC).", "r²SCAN+SOC single point with density of states (4 atoms, 1,944 k-points): 38 s on 16 vCPUs (AMD EPYC).", "Together these used 44 vCPU-minutes."]}}